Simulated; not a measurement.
{"fragment": "AlH2Cp", "formula": "AlC5H7", "abbreviations": {"Cp": "cyclopentadienyl, C5H5"}, "face": "D0₂₃-ZrAl₃(110)", "about": "Part of a network of reactions for the thermal atomic layer deposition of ZrAl3 on itself. The slab was cut from the crystal at rev-vdW-DF2's lattice (a = 4.007, c = 17.296 Å), and is 8.6 Å thick, with its lowest 57% of atoms held and Al outermost. In rev-vdW-DF2 it had the lowest surface energy of 26 endings of 5 low-index faces that aren't polar, each in its smallest cell, at chemical potentials midway between those of the film's equilibria with its two neighbouring solids. In rev-vdW-DF2's tests of this slab with Cl, CO and an adatom, a finer k-mesh than the energies' moved an energy of adsorption by up to 0.03 eV (1.9%), a wider cell (where the site was the same) by 0.01 eV (0.7%), and more held layers by 0.05 eV (3.6%), where the percentages are of those energies' mean size. The film is taken to be this form of the crystal, though it may grow in another, or be amorphous.", "method": "Plane-wave PAW DFT. rev-vdW-DF2 made the structures and vibrations, from starts that learned potentials proposed, and r²SCAN+rVV10, optB88-vdW and RPBE are single points on those structures. optB88-vdW is close kin to rev-vdW-DF2, so their agreement shows little, and RPBE has no dispersion, so it binds large fragments too weakly. A star marks what is adsorbed. Each fragment is alone in its cell on a clean face, where a film that grows is crowded and rough. Energies are electronic, with no zero-point energy unless they say so. The slab is Al66Zr18, with its lowest 48 atoms held, in a cell of 1.47 nm² by 25 Å, with a dipole correction. Its k-mesh is 2×2 shifted for structures and 3×3 shifted for energies, which are extrapolated from a Gaussian smearing of 0.2 eV. Each energy had a search for lower electronic states. rev-vdW-DF2's also tested for a magnet, and the other methods have spin only where it found one. Free molecules and solids were relaxed in rev-vdW-DF2 too, in cells and meshes of their own, and each method has one cutoff for them and the slab. Atoms count as bonded within 1.22 times the sum of their covalent radii plus 0.1 Å, and hollows of different stacking aren't told apart. Wavenumbers are with the slab held still, so by the reduced mass the stretch of a bond to one of its atoms is too low, by up to about half where that atom is much the lighter.", "search": "The learned potential PET-MAD relaxed 112 starts, which were made by docking it at random sites. It then tried 96 changes to the lowest. Another learned potential relaxed 144 more starts. DFT relaxed 5 of the proposed structures.", "known_errors": ["Against 9 binding energies of H, O and small molecules on Ru, Rh and Ir, derived from measurements, the mean absolute error was 0.33 eV (29% of the mean size) in rev-vdW-DF2, 0.49 (43%) in r²SCAN+rVV10, 0.33 (29%) in optB88-vdW and 0.29 (25%) in RPBE. In rev-vdW-DF2, all of them were too strong. RPBE's error is mostly that of NH₃ and two alkanes, which it binds too weakly or not at all. In rev-vdW-DF2, 7 differences between them of over 0.2 eV (0.61 on average) were 25% off, and 100% had the right sign. So rev-vdW-DF2 missed our pass mark (0.2 eV and 25%, with differences under 50% off and 85% right in sign). Trends between faces are barely tested. No measured case had a halogen, a precursor or a large ligand, or was on Mo or a compound.", "In all 26 whole reactions that were checked against tabulated enthalpies (of metal halides, carbonyls and RuO₄), all four methods put the way from the gaseous precursor to the film too far uphill, by a mean 1.6 to 1.9 eV a molecule (47% to 57% of the mean size). Their spread doesn't show this error, and how it's shared among the steps is unknown.", "A random 75 early fragments were searched again, about three times as hard and from another seed. In rev-vdW-DF2 that found a state over 0.1 eV lower (3% of a mean formation energy) in 6 of them, by at most 0.8 eV. The larger ones among them had had about 50 to 65 starts on PET-MAD, where later ones have 112."], "first_starts_that_became_something_else_on_PET-MAD": {"AlH(Cp)* + H*": 11, "AlH(CpH)*": 2, "Al(Cp)* + 2 H*": 2}, "adsorption_energy_eV": {"reaction": "AlH2Cp(g) → AlH2(Cp)*", "rev-vdW-DF2": -2.47, "r²SCAN+rVV10": -2.67, "optB88-vdW": -2.41, "RPBE": -1.56, "range": "1.11 eV, 49% of their mean size (0.26 eV without RPBE)", "signs": "agree"}, "formation_energy_eV": {"reaction": "Al(solid) + 5 CH4(g) → AlH2(Cp)* + 6.5 H2(g)", "rev-vdW-DF2": 4.11, "r²SCAN+rVV10": 4.74, "optB88-vdW": 4.0, "RPBE": 5.6, "range": "1.60 eV, 35% of their mean size (0.74 eV without RPBE)", "signs": "agree"}, "desorption": {"about": "Whole, by detailed balance with an ideal gas, assuming that every collision sticks with no barrier, on 15 sites a nm². It may react sooner. The adsorbate's atoms vibrate harmonically on a rigid slab, with imaginary modes and those under 50 cm⁻¹ raised to that, which understates the entropy of what is loosely bound.", "°C": [200, 300, 400], "rev-vdW-DF2_zero_point_change_on_adsorbing_eV": 0.03, "free_energy_of_adsorption_at_10_Pa_eV": {"rev-vdW-DF2": [-1.08, -0.8, -0.52], "r²SCAN+rVV10": [-1.28, -1.0, -0.72], "optB88-vdW": [-1.02, -0.74, -0.46], "RPBE": [-0.17, 0.11, 0.39]}, "log10_rate_constant_per_s": {"rev-vdW-DF2": [-7.6, -3.2, -0.1], "r²SCAN+rVV10": [-9.7, -4.9, -1.6], "optB88-vdW": [-7.0, -2.6, 0.4], "RPBE": [2.1, 4.9, 6.8], "range": [11.8, 9.8, 8.4], "range_without_RPBE": [2.7, 2.3, 2.0]}}, "in_rev-vdW-DF2": {"bonded": "Al to 2 Al and 1 Zr; H to 1 Al (×2)", "bonds_to_the_slab_Å": {"Al1–Al(s)": [2.63, 2.64], "Al1–Zr(s)": [2.78], "H12–Al(s)": [1.76], "H13–Al(s)": [1.76]}, "own_bonds_Å": {"Al1–C2": 2.09, "C2–C4": 1.45, "C4–C6": 1.39, "C6–C8": 1.44, "C2–C10": 1.45, "C8–C10": 1.39, "Al1–H12": 1.8, "Al1–H13": 1.8}, "bader_charge_e": -1.23, "bader_charges_e": {"Al1": 1.18, "C2": -0.48, "C4": -0.1, "C6": -0.14, "C8": -0.15, "C10": -0.1}, "work_function_eV": {"clean": 4.21, "with_it": 3.95}, "d_band_centre_of_the_bonded_atoms_when_clean_eV": 1.24, "largest_move_of_a_slab_atom_Å": 0.11, "wavenumbers_cm-1": "45 69 78 131 170 190 205 221 407 535 583 621 652 737 742 765 817 821 860 880 972 989 1041 1041 1055 1091 1105 1230 1236 1276 1312 1367 1400 1454 3064 3103 3112 3122 3127", "poses_and_their_eV_above_it_on_the_structures_mesh": [["Al to 2 Al and 1 Zr; H to 1 Al (×2)", 0.0], ["Al to 2 Al and 1 Zr; H to 1 Al (×2)", 0.09], ["Al to 3 Al and 1 Zr; C to 1 Al (×2); H to 1 Al (×2)", 0.69]], "structure_Å": "Al1 0.00 0.00 1.27; C2 -0.81 0.82 3.01; H3 -0.23 0.24 3.74; C4 -2.22 0.59 2.76; H5 -2.74 -0.36 2.92; C6 -2.79 1.78 2.31; H7 -3.84 1.94 2.09; C8 -1.77 2.79 2.31; H9 -1.94 3.84 2.08; C10 -0.58 2.22 2.75; H11 0.37 2.74 2.90; H12 0.03 -1.74 1.72; H13 1.75 0.00 1.72; Zr(s) -0.22 0.21 -1.50; Al(s) 2.34 -0.25 0.07; Al(s) 0.28 -2.33 0.08"}, "run_times": ["a search for a fragment's poses with the learned potential PET-MAD (97 atoms): 847 s on 16 vCPUs (AMD EPYC).", "relaxations with a learned potential, and not DFT (97 atoms): 26 s on one shared H100.", "rev-vdW-DF2 relaxation of a slab, 6 runs (84 to 97 atoms): 34 to 455 s each on 16 vCPUs (AMD EPYC, Intel Xeon).", "rev-vdW-DF2 single point on a slab, with a search for lower electronic states, 3 runs (84 to 97 atoms): 63 to 577 s each on 16 vCPUs (AMD EPYC, Intel Xeon).", "r²SCAN+rVV10 single point on a slab, with a search for lower electronic states, 2 runs (84 to 97 atoms): 99 to 234 s each on 16 vCPUs (AMD EPYC, Intel Xeon).", "optB88-vdW single point on a slab, with a search for lower electronic states, 2 runs (84 to 97 atoms): 49 to 56 s each on 16 vCPUs (AMD EPYC).", "RPBE single point on a slab, with a search for lower electronic states, 2 runs (84 to 97 atoms): 31 to 32 s each on 16 vCPUs (AMD EPYC).", "rev-vdW-DF2 force constants of an adsorbate by finite differences in the DFT code, 3 runs (97 atoms): 263 to 453 s each on 16 vCPUs (AMD EPYC)."]}